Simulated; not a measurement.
{"formula": "Ce3Bi2S", "space_group": "P-3m1", "property": "a calculation that gave no result", "of": {"calculation": "relaxation and ground state"}, "method": {"name": "r²SCAN+rVV10", "program": "dft"}, "structure": {"cell": {"a": 4.501, "c": 11.046}, "sites": [["Ce", "1a", 0, 0, 0], ["Ce", "2d", "1/3", "2/3", 0.3576], ["Bi", "2d", "1/3", "2/3", 0.8222], ["S", "1b", 0, 0, 0.5]], "relaxed_in": null, "starting_structure": "a calculated one from the Open Quantum Materials Database"}, "notes_on_the_results": {"notes": ["The electrons settled in another state when the bands were calculated."]}, "run_times": {"relaxation_and_ground_state": ["The learned potential PET-MAD, first guess at the structure, which DFT may not use (6 atoms): 16 s on 4 vCPUs (AMD EPYC).", "r²SCAN+rVV10 single point, 11 runs (spin-polarised): from 44 s (6 atoms, 81 k-points) to 39 min (12 atoms, 225 k-points) on 4 vCPUs, summing to 74 min.", "r²SCAN+rVV10 single point, 4 runs (12 atoms, 128 k-points, spin-polarised, light settings): 28 s to 15 min each on 16 vCPUs (AMD EPYC), summing to 22 min.", "r²SCAN+rVV10 relaxation (6 atoms, 243 k-points, spin-polarised, 5 steps): 6.6 min on 4 vCPUs (Intel Xeon Platinum 8259CL).", "r²SCAN+rVV10 relaxation (12 atoms, 135 k-points, spin-polarised, 6 steps): 14 min on 16 vCPUs (AMD EPYC).", "r²SCAN+rVV10 relaxation, 2 runs (6 atoms, spin-polarised): 21 s (605 k-points, 4 steps) and 48 s (243 k-points, 6 steps) on one H100 GPU.", "r²SCAN+rVV10 relaxation (12 atoms, 225 k-points, spin-polarised, 5 steps): 14 min on 32 vCPUs (Intel Xeon).", "r²SCAN+rVV10 single point (6 atoms, 243 k-points, light settings): 5 s on 4 vCPUs (AMD EPYC 9R45).", "r²SCAN+rVV10 relaxation, with its SCF unconverged (12 atoms, 135 k-points, spin-polarised): 43 s on one H100 GPU.", "r²SCAN+rVV10 relaxation, with its SCF unconverged (6 atoms, 243 k-points, spin-polarised): 3.4 min on 4 vCPUs (Intel Xeon 6975P-C).", "r²SCAN+rVV10 relaxation, with its SCF unconverged (12 atoms, 225 k-points, spin-polarised): 3.1 min on 16 vCPUs (AMD EPYC).", "r²SCAN+rVV10 single point with band energies, 3 runs (12 atoms, 225 k-points, bands at 218 k-points, spin-polarised): 2.3 to 10 min each on 16 vCPUs, summing to 18 min.", "r²SCAN+rVV10 single point with band energies, 2 runs (12 atoms, 225 k-points, bands at 218 k-points, spin-polarised): 2.1 to 4.7 min each on one H100 GPU.", "r²SCAN+rVV10 single point with band energies, with its SCF unconverged (12 atoms, 225 k-points, bands at 218 k-points, spin-polarised): 68 s on one H100 GPU.", "Together these used 28 vCPU-hours and 9.9 min of an H100."]}}